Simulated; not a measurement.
{"formula": "K3Os(SO2)(CN)4·H2O", "space_group": "P-1", "property": "spin–orbit splittings at the band edges", "method": {"name": "r²SCAN with spin–orbit coupling", "program": "dft", "known_error": "In our tests on 11 semiconductors with no atom heavier than tellurium, r²SCAN's split-off energies were typically 5% under the measured ones (in Carrier and Wei, arXiv:cond-mat/0403409), while its gaps are usually too narrow, and its spin splittings have had only one test against measurement (Sakano et al., arXiv:1205.3005)."}, "notes": ["The bands, and so the gap, were made self-consistent with spin–orbit coupling, with no atom moved.", "The crystal has an inversion, which with time reversal keeps every level twofold, so no band's spins are split.", "Coordinates of k are in the reciprocal axes of the conventional cell.", "The remaining notes are on the crystal's structure and ground state.", "The gap in r²SCAN+rVV10 is typically 20 to 30% too narrow, by our tests."], "values": {"r²SCAN_gap_without_the_coupling_eV": 2.64, "r²SCAN_gap_with_the_coupling_eV": 2.57, "valence_top_at": "zone-boundary point k = (0, 0.5, 0.5)", "conduction_bottom_at": "zone-boundary point k = (0, 0.5, 0.5)", "valence_spin_splitting_meV": 0, "valence_spin_splitting_coefficient_α_eV_Å": 0, "conduction_spin_splitting_meV": 0, "conduction_spin_splitting_coefficient_α_eV_Å": 0}, "structure": {"cell": {"a": 7.863, "b": 8.732, "c": 8.913, "alpha": 84.56, "beta": 64.25, "gamma": 82.69}, "sites": [["K", "2i", -0.0001, 0.2478, 0.0831], ["K", "2i", 0.2213, 0.3813, 0.5702], ["K", "2i", 0.239, 0.8551, 0.4392], ["Os", "2i", 0.4932, 0.3411, 0.0587], ["C", "2i", 0.2888, 0.2208, 0.2342], ["C", "2i", 0.3195, 0.8476, 0.0013], ["C", "2i", 0.4159, 0.6301, 0.7637], ["C", "2i", 0.4146, 0.2834, 0.885], ["O", "2i", 0.081, 0.5349, 0.1237], ["O", "2i", 0.1706, 0.0439, 0.6894], ["O", "2i", 0.1898, 0.5912, 0.3275], ["N", "2i", 0.1576, 0.1656, 0.3378], ["N", "2i", 0.1956, 0.9459, 0.0443], ["N", "2i", 0.3602, 0.6337, 0.6611], ["N", "2i", 0.3749, 0.237, 0.7868], ["H", "2i", 0.0424, 0.0517, 0.7794], ["H", "2i", 0.2488, 0.0811, 0.7355], ["S", "2i", 0.2511, 0.5435, 0.1542]], "relaxed_in": "r²SCAN+rVV10", "starting_structure": "a measured one from the Crystallography Open Database"}, "ground_state": {"method": "r²SCAN+rVV10", "program": "dft", "energy_above_hull_meV_per_atom": 159, "magnetic_order": "none"}, "notes_on_the_results": {"notes": ["Without the coupling, neither edge is a threefold level that lies clear of the other bands, so no split-off energy is given."]}, "run_times": {"this_property": ["r²SCAN single point, 2 runs (36 atoms): 11 s (3×3×3 k-mesh) and 24 s (80 k-points) on 16 vCPUs (AMD EPYC).", "r²SCAN single point with band energies, 2 runs (36 atoms, 3×3×3 k-mesh): 15 s (bands at 25 k-points) and 34 s (bands at 92 k-points) on 16 vCPUs (AMD EPYC).", "r²SCAN+SOC single point with band energies (36 atoms, 3×3×3 k-mesh, with a search for the band edges over many further k-points): 3.3 min on 16 vCPUs (AMD EPYC).", "Together these used 75 vCPU-minutes."]}}